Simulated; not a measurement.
{"formula": "Zr2Co3Sn", "space_group": "P6_3/mmc", "property": "magnetocrystalline anisotropy and orbital moments", "method": {"name": "r²SCAN with spin–orbit coupling, in the projected form, by second variation, summed by tetrahedra, without the spins' canting", "program": "dft", "known_error": "On 20 ferromagnetic metals in our tests, given their measured structures and orders, it had the measured easy direction for 16 and the anisotropy constant within a factor of two for 10, but another order can reverse its sign. r²SCAN has no unique form for spins that can tilt. On 60 random magnets with small cells, in the DFT code but with smearing, older PAW data and coarser k-meshes, the spin–orbit part in its multicollinear form, which we trust less, differed from the projected form's by a median of 21%, and had the other sign for 6."}, "notes": ["The anisotropy is for 0 K, and includes the dipolar energy. We haven't tested the orbital moments against measurements.", "The remaining notes are on the crystal's structure and ground state.", "r²SCAN puts the magnetic metals Cr, Fe and Co too low in energy beside many of their compounds, so one that has been made can seem unstable, most of all where that element is among its competing phases.", "r²SCAN can give a metal moments that are too large, or that the real one lacks, and can choose the wrong order."], "values": {"anisotropy_constant_MJ_per_m3": -1.57, "anisotropy_energy_meV_per_magnetic_atom": -0.31, "easy_plane_at_right_angles_to": "c", "direction_is_clear_of_the_k_point_error": true, "orbital_moments_μB": {"spins along c": {"Co": 0.077}, "spins along a": {"Co": 0.089}}}, "structure": {"cell": {"a": 5.191, "c": 8.258}, "sites": [["Zr", "4f", "1/3", "2/3", 0.0678], ["Co", "6h", 0.8169, 0.6338, 0.25], ["Sn", "2a", 0, 0, 0]], "relaxed_in": "r²SCAN", "starting_structure": "a guess, made by putting other elements into a known structure and scaling its cell"}, "ground_state": {"method": "r²SCAN", "program": "dft", "energy_above_hull_meV_per_atom": 117, "magnetic_order": "antiferromagnetic"}, "notes_on_the_results": {"notes": ["In the calculated order, spins are parallel out to 2.85 Å, and opposed in all of the Co–Co pairs at 4.44 Å and in none at 4.50 Å. The real crystal's pattern can be another.", "Spin–orbit coupling is added to the collinear state by second variation. In r²SCAN the spin moments within atomic spheres are Zr ±0.08, Co ±1.78 μB.", "The spins lie in the plane at right angles to c. Along c they cost 0.314 meV per magnetic atom more, so K = −1.57 MJ/m³, to within about 0.07 from the k-points and how they are summed.", "In meV per magnetic atom, the energy along a less that along c is made of −0.271 from spin–orbit coupling in second variation with smearing, +0.004 from removing the smearing and −0.047 from the dipolar fields between the atoms (without a sample's shape). Half the change in each element's spin–orbit energy is Zr −0.026, Co −0.188, Sn −0.053. That splits what two elements cause together equally between them, and would add up to the first part if second order were exact.", "Orbital moments are means over a site's atoms, projected on orthogonalised (Löwdin) atomic orbitals, in second variation, and positive where parallel to the atom's spin.", "The dipolar part is summed over the spin density of the run without spin–orbit coupling. It leaves out each atom's field on itself, taking an atom to be all the points that lie nearest to it. With touching spheres as the atoms, it would be −0.046 meV per magnetic atom, in place of −0.047.", "In its projected form, r²SCAN sees the spin density only along the direction that is being tested, so a tilt of the spins away from that direction has no exchange field. Symmetry lets the spins cant when they lie along some of these directions. The projected form leaves out the energy of that canting, which can exceed the whole anisotropy, and reverse its sign.", "The finest k-mesh has 1,960 points. The directions' energies are summed on it by tetrahedra, which have no smearing but converge more slowly with the k-mesh. The density, the spin and orbital moments and the elements' shares have a Gaussian smearing of 0.1 eV. The PAW data and the cutoff, of 561 eV, are the defaults of the DFT code."]}, "run_times": {"this_property": ["r²SCAN single point (12 atoms, 245 k-points, spin-polarised): 96 s on 4 vCPUs (Intel Xeon).", "NumPy and SciPy, dipolar sum over the spin density: 16 s on 4 vCPUs (Intel Xeon).", "r²SCAN single point with force-theorem magnetic anisotropy, continued from the converged state (12 atoms, 245 k-points, 1,960-point k-mesh for the non-self-consistent bands, spin-polarised): 12 min on 4 vCPUs (Intel Xeon).", "Together these used 54 vCPU-minutes."]}}